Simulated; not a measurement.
{"film": "amorphous In–Zn oxide (In:Zn = 1:3)", "defect": "none", "method": "Plane-wave PAW DFT in VASP 6.6.1, with the potentials In_d, Ga_d_GW, Zn, O and H, at 450 eV, in a periodic amorphous cell of about 72 metal atoms, made self-consistent at the one k-point (¼, ¼, ¼). Each run begins with a rough one in PBEsol, which in a charged cell gives a BRMIX warning, as it starts from neutral atoms. Every run is a single point at a structure that r²SCAN relaxed in our DFT code, in a cell that a learned potential had quenched. r²SCAN and LAK are meta-GGAs, and HSE06 is a screened hybrid. A shift is a core electron's binding energy, as XPS sees it, less its element's mean in the perfect cell. An initial-state shift has no hole, and is that of the depth of r²SCAN's 1s level, for the metals too. A shift with the hole comes from the cost in total energy of taking an electron from one atom's O 1s, In 3d, Ga 2p or Zn 2p shell and out of the cell, while the valence electrons relax, without spin, and the atoms and the other core electrons are held. That cost less the 1s level's depth is set against its mean over eight O, or two atoms of that metal, drawn at random from the perfect cell, and the difference is added to the initial-state shift. So a cell's drawn atoms of one element have the same mean shift in every method, and the methods' agreement on the metals is partly by construction. The crystals were relaxed in r²SCAN in VASP, and then run likewise. In, Ga and Zn count as bonded to O within 2.65, 2.35 and 2.5 Å, and to H within 2.45, 2.2 and 2.25, and H to O within 1.3.", "film's_making": "The film is modelled by 7 cubic, periodic and stoichiometric cells of 153 atoms, with no surface and no hydrogen of their own. A learned potential cooled each from a melt, at 30 K/ps from 1,900 to 700 K, at no pressure. Most compositions were cooled more slowly, but those like this one then tend to crystallise. 3 more of this film's cells were dropped for beginning to crystallise. r²SCAN relaxed the cells to zero pressure, though a cube keeps a shear stress of about 1 GPa, and aged them: it put a vacancy (neutral, and +2) or a proton at each O, or a hydride beside each metal atom, relaxed, undid that and relaxed again, and kept any form that was over 0.04 eV lower with no O–O or metal–metal bond. A wider search can still find lower ones. A sputtered or ALD film isn't made so, and its structure may differ.", "known_errors": "An initial-state shift can have the wrong sign beside a defect: in our first 450 or so defects, r²SCAN's hole added 0.4 to 1.0 eV at a hydroxyl, and took 0.3 to 1.0 eV from a metal with trapped electrons, 0.2 ± 0.1 from a hydride's metal and 0.1 ± 0.2 from an O beside a vacancy. Beside a charged defect that was alone, with no free carriers, the shifts would be roughly 0.2 eV higher for each positive charge and lower for each negative one, which can be 100% of them, and that isn't added. The few drawn atoms leave the zero of the shifts with a hole unsure by about 0.04 eV, or 8% of a shift of 0.5 eV. In five defects' cells, a cutoff of 600 eV or four k-points moved r²SCAN's shifts by at most 0.01 eV, or 2% of their mean size. Between gases, such shifts were within about 5% of those of PySCF with all electrons, though each metal had only two or three gases. No larger cell was tried, and no second code has repeated a film.", "lab_check": "Against hydroxyls' measured O 1s shifts in eight crystalline hydroxides and oxyhydroxides, r²SCAN's were 14% (0.16 eV) off on average, mostly too small, which passes our bar of 25%. LAK's and HSE06's were 12% off. In amorphous InGaZnO₄, ZnGa₂O₄ and ZnAl₂O₄, seven separations of O 1s from a metal's line, less the same in that metal's own oxide, were 92% (0.23 eV) off in r²SCAN, which misses that bar, though the sources themselves scatter by 0.1 to 0.3 eV. The shifts of metal–metal bonds in GaSe and InSe had the right sign and were 33% too small, but are too few for a test. No shift at a vacancy or a hydride was checked.", "series": "XPS shifts: perfect cells of amorphous In–Zn oxide (In:Zn = 1:3)", "cell": {"name": "cell 5", "atoms": "In18 Zn54 O81", "side_Å": 12.4, "film's_density_g/cm³": 6.03}, "atoms": [{"line": "In 3d of atom 7", "neighbours": "O at 2.06, 2.08, 2.10, 2.18 and 2.30 Å; nearest metal Zn at 3.04 Å", "initial-state_shift_in_r²SCAN_eV": 0.0, "shift_with_the_hole_eV": {"r²SCAN": 0.0, "LAK": -0.01, "HSE06": 0.01}}, {"line": "In 3d of atom 12", "neighbours": "O at 2.05, 2.07, 2.17, 2.28, 2.35 and 2.47 Å; nearest metal Zn at 3.18 Å", "initial-state_shift_in_r²SCAN_eV": -0.01, "shift_with_the_hole_eV": {"r²SCAN": -0.01, "LAK": 0.0, "HSE06": -0.02}}, {"line": "Zn 2p of atom 63", "neighbours": "O at 1.89, 1.95, 1.97 and 2.00 Å; nearest metal Zn at 2.77 Å", "initial-state_shift_in_r²SCAN_eV": 0.01, "shift_with_the_hole_eV": {"r²SCAN": -0.04, "LAK": -0.06, "HSE06": -0.03}}, {"line": "Zn 2p of atom 68", "neighbours": "O at 2.02, 2.04, 2.10, 2.11 and 2.13 Å; nearest metal Zn at 2.82 Å", "initial-state_shift_in_r²SCAN_eV": -0.04, "shift_with_the_hole_eV": {"r²SCAN": 0.01, "LAK": 0.04, "HSE06": 0.0}}, {"line": "O 1s of atom 85", "neighbours_(and_how_many_O_each_metal_has)": "Zn at 1.95 Å (4 O), Zn at 2.01 Å (4 O), Zn at 2.02 Å (4 O), In at 2.28 Å (6 O)", "initial-state_shift_in_r²SCAN_eV": -0.2, "shift_with_the_hole_eV": {"r²SCAN": -0.23, "LAK": -0.23, "HSE06": -0.24}}, {"line": "O 1s of atom 88", "neighbours_(and_how_many_O_each_metal_has)": "Zn at 1.90 Å (4 O), Zn at 1.91 Å (4 O), Zn at 1.96 Å (4 O), In at 2.17 Å (6 O)", "initial-state_shift_in_r²SCAN_eV": 0.37, "shift_with_the_hole_eV": {"r²SCAN": 0.51, "LAK": 0.51, "HSE06": 0.52}}, {"line": "O 1s of atom 95", "neighbours_(and_how_many_O_each_metal_has)": "Zn at 2.01 Å (4 O), Zn at 2.05 Å (4 O), Zn at 2.06 Å (4 O), In at 2.18 Å (5 O)", "initial-state_shift_in_r²SCAN_eV": 0.24, "shift_with_the_hole_eV": {"r²SCAN": 0.12, "LAK": 0.13, "HSE06": 0.15}}, {"line": "O 1s of atom 103", "neighbours_(and_how_many_O_each_metal_has)": "Zn at 1.88 Å (4 O), Zn at 1.95 Å (4 O), Zn at 1.96 Å (4 O)", "initial-state_shift_in_r²SCAN_eV": -0.25, "shift_with_the_hole_eV": {"r²SCAN": -0.24, "LAK": -0.24, "HSE06": -0.26}}, {"line": "O 1s of atom 107", "neighbours_(and_how_many_O_each_metal_has)": "Zn at 1.93 Å (4 O), Zn at 1.94 Å (4 O), Zn at 1.94 Å (4 O), In at 2.26 Å (6 O)", "initial-state_shift_in_r²SCAN_eV": -0.26, "shift_with_the_hole_eV": {"r²SCAN": -0.18, "LAK": -0.21, "HSE06": -0.2}}, {"line": "O 1s of atom 125", "neighbours_(and_how_many_O_each_metal_has)": "Zn at 1.97 Å (4 O), Zn at 2.01 Å (4 O), In at 2.10 Å (5 O), In at 2.34 Å (6 O)", "initial-state_shift_in_r²SCAN_eV": -0.05, "shift_with_the_hole_eV": {"r²SCAN": -0.11, "LAK": -0.1, "HSE06": -0.09}}, {"line": "O 1s of atom 128", "neighbours_(and_how_many_O_each_metal_has)": "Zn at 1.90 Å (4 O), Zn at 1.98 Å (4 O), Zn at 2.04 Å (4 O), Zn at 2.05 Å (5 O)", "initial-state_shift_in_r²SCAN_eV": -0.28, "shift_with_the_hole_eV": {"r²SCAN": -0.24, "LAK": -0.24, "HSE06": -0.26}}, {"line": "O 1s of atom 136", "neighbours_(and_how_many_O_each_metal_has)": "Zn at 1.97 Å (4 O), Zn at 2.02 Å (4 O), Zn at 2.04 Å (4 O), In at 2.22 Å (6 O)", "initial-state_shift_in_r²SCAN_eV": 0.42, "shift_with_the_hole_eV": {"r²SCAN": 0.36, "LAK": 0.37, "HSE06": 0.37}}], "initial-state_shifts_of_all_its_atoms_in_r²SCAN_eV": {"In": {"atoms": 18, "standard_deviation": 0.21, "least": -0.57, "most": 0.36, "mean_by_neighbours,_where_three_or_more_have_them": {"the 7 with 5 O": -0.01, "the 9 with 6 O": -0.06}}, "Zn": {"atoms": 54, "standard_deviation": 0.23, "least": -0.5, "most": 0.45, "mean_by_neighbours,_where_three_or_more_have_them": {"the 49 with 4 O": 0.02, "the 4 with 5 O": -0.15}}, "O": {"atoms": 81, "standard_deviation": 0.25, "least": -0.52, "most": 0.92, "mean_by_neighbours,_where_three_or_more_have_them": {"the 4 with In2Zn": -0.29, "the 20 with In2Zn2": -0.01, "the 5 with In3Zn": -0.01, "the 24 with InZn3": 0.08, "the 19 with Zn4": 0.04}}}, "mean_binding_energy_of_O_1s_less_a_metal_line's,_less_the_same_in_its_crystalline_oxide_eV": {"In 3d, against In₂O₃": {"r²SCAN": 0.06, "LAK": 0.04, "HSE06": -0.01}, "Zn 2p, against ZnO": {"r²SCAN": -0.44, "LAK": -0.45, "HSE06": -0.41}}, "mean_seconds_for_one_hole_on_16_vCPUs,_with_the_last_two_starting_from_r²SCAN's_orbitals": {"the start in PBEsol": 177, "r²SCAN": 299, "LAK": 423, "HSE06": 1844}, "run_times": ["r²SCAN ground state, with core levels and field gradients, in VASP (153 atoms): 571 s on 16 vCPUs (AMD EPYC).", "single points with a core hole in r²SCAN, then LAK, then HSE06, in VASP, 12 runs (153 atoms): 2,297 to 3,187 s each on 16 vCPUs (AMD EPYC, Intel Xeon).", "LAK ground state, with core levels and field gradients, in VASP (153 atoms): 523 s on 16 vCPUs (Intel Xeon).", "HSE06 ground state, with core levels and field gradients, in VASP (153 atoms): 2,241 s on 16 vCPUs (AMD EPYC)."]}